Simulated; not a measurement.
{"what": "The passage of one In atom through monolayer 1H-MoSe₂ with one Se vacancy in the upper face.", "series": ["Metals through monolayer 1H-MoSe₂ with one Se vacancy in the upper face (the metal changes)", "In through openings in monolayer 1H-MoSe₂ (the opening changes)", "In through sheets with one chalcogen vacancy in the upper face (the sheet changes)"], "method": "Plane-wave PAW DFT in our DFT code, with a smooth cutoff about 450 eV, Gaussian smearing of 0.01 eV, a dipole correction and a search for lower electronic states at each minimum and top. Structures, and every value that names no other method, are from r²SCAN+rVV10 on Γ alone, at its own lattice constant. The values of HSE06+rVV10, rev-vdW-DF2, RPBE are single points at those structures, and not their own minima or saddles. HSE06's rVV10 has our DFT code's own fitted damping. RPBE has no dispersion. Each value under energies includes the change that r²SCAN+rVV10 gave on a Γ-centred 3×3 k-mesh. The periodic cell is neutral, with one guest, and the sheet free-standing, with no substrate, metal film or field. Energies are static, with no zero-point or thermal terms, and with collinear spin and no spin–orbit coupling.", "search": "The learned potential PET-MAD-S 1.6 proposed the structures: it dropped the atom on up to ten spots of each face (or of one, where they're alike) and put it at 16 random places in the sheet, all within 2.5 Å of the defect's middle, and relaxed 12 ways through, of which 2 had their minima relaxed in DFT. The minima and tops given here were then relaxed in r²SCAN+rVV10, with every atom free and the cell fixed, the tops by a climbing elastic band. The atom was also dropped into the widest channel in r²SCAN+rVV10 itself. The path is the lowest over all those hops, which may be joined through copies by symmetry. Hops that looked far lower than the highest weren't climbed. No path was tried on which the atom stays behind in place of one of the sheet's, so a lower route may exist.", "lab_check": "The barriers are unchecked, as we found no measured one for a metal's passage through a known opening. Against related measurements, mostly on supported sheets or bulk crystals, r²SCAN+rVV10 missed two of our marks. Taking a top under the free atom's energy plus 0.3 eV as passable, it gave 4 of 5 reported outcomes (3 of them inferred with DFT's help), but not the only one that was blocked, Au at bilayer silica. For K on graphene it gave a binding 46% (0.46 eV) stronger, and a height just over 7% lower, than those on graphite, against marks of 25% and 7%. It met our marks on 6 bond lengths in graphene's holes (1.2% off on average; 4 are EXAFS fits of N-doped carbon powders) and on adatoms' sites and magnetism (5 of 6 right, but not Co's site).", "known_errors": "The search can miss a lower path or minimum. A second one, with other random starts and twice the effort, moved 5 of 58 random cases' barriers by over 0.1 eV: one down by 0.4 eV (53%), and four up by 8 to 14%. Another learned potential led DFT to a barrier over 0.1 eV lower in 2 of 27 (by 4 to 5%), and to such a deeper minimum in 1 of 28 (by 7% of its binding). Cells about twice as large moved 10 barriers by 0.05 eV on average (1.5% of their mean, but 45% of the smallest), and their binding energies by up to 7%, though the cases that depend most on the k-mesh weren't among them. In 4 cases VASP, on the same structures, differed by up to 0.02 eV in the barrier (at most 8%) and up to 0.13 eV in the binding energy (29% of that one).", "definitions": "A minimum counts if the guest has pulled none of the sheet's atoms from its place and lies within 3.3 Å of the defect's axis, or else only where no other was found. A landing is the lowest such one that an atom dropped from that side relaxed into, which can lie within the sheet, or at which the proposed paths stopped at over 2.2 Å from the middle on that side, if the way from there has the same top. A barrier is the path's top over that landing, so it leaves out the energy to get away again afterwards. The binding energy is the free atom's and the empty sheet's, less that of the deepest minimum that counts, which needn't lie on the path. A height is over the sheet's middle plane, as that lies about the atom. The solid metal is tetragonal In.", "empty_sheet": {"cell": "Mo27Se53", "unstrained_lattice_constant_A": 3.304, "faces_are_alike": false, "widest_straight_channel_radius_to_the_nuclei_A": 1.83, "cell_moment_muB": {"r²SCAN+rVV10": 0.0, "HSE06+rVV10": 0.0, "rev-vdW-DF2": 0.0, "RPBE": 0.0}, "highest_filled_and_lowest_empty_level_from_the_upper_vacuum_eV": {"r²SCAN+rVV10": [-5.6, -4.42], "HSE06+rVV10": [-5.84, -4.23]}, "about": "This is the lowest form that was found from starts near the plain cut. One whose atoms have hopped to other sites could be lower.", "largest_move_as_the_opening_relaxed_A": 0.16}, "free_atom_moment_muB": {"r²SCAN+rVV10": 1.0, "HSE06+rVV10": 1.0, "rev-vdW-DF2": 1.0, "RPBE": 1.0}, "energies": {"barrier_from_above_eV": {"r²SCAN+rVV10": 5.4, "HSE06+rVV10": 5.08, "rev-vdW-DF2": 5.5, "RPBE": 5.67}, "barrier_from_below_eV": {"r²SCAN+rVV10": 4.73, "HSE06+rVV10": 4.38, "rev-vdW-DF2": 4.81, "RPBE": 5.11}, "binding_energy_eV": {"r²SCAN+rVV10": 2.59, "HSE06+rVV10": 2.85, "rev-vdW-DF2": 2.37, "RPBE": 1.7}, "top_over_the_free_atom_eV": {"r²SCAN+rVV10": 2.8, "HSE06+rVV10": 2.23, "rev-vdW-DF2": 3.13, "RPBE": 3.97}, "deepest_minimum_over_the_solid_metal_eV": {"r²SCAN+rVV10": 0.05}, "top_over_the_solid_metal_eV": {"r²SCAN+rVV10": 5.45}, "deepest_minimum_over_an_adatom_on_the_perfect_sheet_eV": {"r²SCAN+rVV10": -1.38, "HSE06+rVV10": -1.53, "rev-vdW-DF2": -1.31, "RPBE": -1.22}, "top_over_an_adatom_on_the_perfect_sheet_eV": {"r²SCAN+rVV10": 4.01, "HSE06+rVV10": 3.55, "rev-vdW-DF2": 4.2, "RPBE": 4.45}}, "agreement": {"barrier_from_above": "The 4 functionals span 0.59 eV (11% of r²SCAN+rVV10's value), and agree on the sign.", "binding_energy": "The 4 functionals span 1.15 eV (44% of r²SCAN+rVV10's value), and agree on the sign.", "top_over_the_free_atom": "The 4 functionals span 1.74 eV (62% of r²SCAN+rVV10's value), and agree on the sign."}, "rates": {"about": "log₁₀ of the passages a second of an atom at the upper landing, by Arrhenius's law with an assumed, and not calculated, attempt frequency of 10¹³ per second. It leaves out getting away on the far side, and the atom's leaving by easier ways.", "at_100_C": {"r²SCAN+rVV10": -59.9, "HSE06+rVV10": -55.6, "rev-vdW-DF2": -61.3, "RPBE": -63.6, "spread_in_decades": 8.0}, "at_400_C": {"r²SCAN+rVV10": -27.4, "HSE06+rVV10": -25.0, "rev-vdW-DF2": -28.2, "RPBE": -29.5, "spread_in_decades": 4.4}}, "landing_from_above": {"height_A": 2.81, "nearest_neighbours_A": {"Mo": [3.34, 3.37, 3.37]}, "guest_hirshfeld_moment_muB": 0.03, "guest_bader_charge_e": 0.46, "largest_move_of_a_sheet_atom_A": 0.08, "cell_moment_muB": {"r²SCAN+rVV10": 1.0, "HSE06+rVV10": 1.0, "rev-vdW-DF2": 1.0, "RPBE": 1.0}, "highest_filled_and_lowest_empty_level_from_the_upper_vacuum_eV": {"r²SCAN+rVV10": [-5.02, -4.42], "HSE06+rVV10": [-5.39, -4.23]}}, "landing_from_below": {"height_A": -3.84, "nearest_neighbours_A": {"Se": [2.94, 2.94, 2.97]}, "guest_hirshfeld_moment_muB": 0.01, "guest_bader_charge_e": 0.66, "largest_move_of_a_sheet_atom_A": 0.12, "cell_moment_muB": {"r²SCAN+rVV10": 1.0, "HSE06+rVV10": 1.0, "rev-vdW-DF2": 1.0, "RPBE": 1.0}, "highest_filled_and_lowest_empty_level_from_the_upper_vacuum_eV": {"r²SCAN+rVV10": [-4.96, -4.28], "HSE06+rVV10": [-5.43, -4.1]}}, "top_of_the_path": {"height_A": -1.13, "nearest_neighbours_A": {"Se": [2.38, 2.56, 2.74], "Mo": [2.61, 2.88]}, "guest_hirshfeld_moment_muB": 0.04, "guest_bader_charge_e": 0.79, "sheet_bonds_opened": ["Mo–Se from 2.52 to 3.33 Å", "Mo–Se from 2.51 to 4.86 Å"], "sheet_bonds_made": ["Mo–Se from 4.05 to 2.64 Å", "Mo–Se from 4.09 to 2.73 Å"], "largest_move_of_a_sheet_atom_A": 1.44, "cell_moment_muB": {"r²SCAN+rVV10": 1.0, "HSE06+rVV10": 1.0, "rev-vdW-DF2": 1.0, "RPBE": 1.0}, "highest_filled_and_lowest_empty_level_from_the_upper_vacuum_eV": {"r²SCAN+rVV10": [-5.02, -4.57], "HSE06+rVV10": [-5.3, -4.4]}, "energy_of_bending_the_sheet_alone_eV": 5.57}, "path": {"about": "From above to below, in r²SCAN+rVV10, without the finer mesh. Energies count from the landing from above, and the images' include the smearing's entropy.", "steps": [{"minimum_eV": 0.0, "height_A": 2.81, "nearest_neighbours_A": {"Mo": [3.34, 3.37, 3.37]}}, {"hop": "climbed", "top_eV": 5.38, "images_height_A": [2.81, 2.4, 1.54, 0.64, -0.19, -1.13, -1.78, -2.98, -3.84], "images_eV": [0.0, 2.13, 3.37, 4.31, 4.69, 5.38, 4.67, 3.17, 0.67], "images_cell_moment_muB": [1.0, 1.0, 1.0, 1.0, 1.0, 1.0, 1.0, 1.0, 1.0]}, {"minimum_eV": 0.67, "height_A": -3.84, "nearest_neighbours_A": {"Se": [2.94, 2.94, 2.97]}}], "crosses_this_far_from_the_axis_A": 2.0}, "structures": {"about": "Cartesian positions in Å, from r²SCAN+rVV10, of the guest and of 24 of the sheet's atoms about its way.", "cell": [[14.866, 8.583, 0.0], [-14.866, 8.583, 0.0], [0.0, 0.0, 17.0]], "empty": ["Mo 3.26 -1.88 -0.04", "Mo 1.57 0.90 -0.10", "Se 3.19 0.00 1.62", "Se 3.29 0.02 -1.70", "Mo -1.57 0.90 -0.10", "Se 0.00 0.00 -1.81", "Se -1.60 2.76 1.62", "Se -1.66 2.84 -1.70", "Mo 0.00 3.77 -0.04", "Se 1.60 2.76 1.62", "Se 1.66 2.84 -1.70", "Mo -1.64 -4.75 0.00", "Se 0.00 -5.70 1.67", "Se 0.00 -5.73 -1.64", "Mo -3.26 -1.88 -0.04", "Se -1.59 -2.76 1.62", "Se -1.63 -2.86 -1.70", "Mo 1.64 -4.75 0.00", "Mo 0.00 -1.81 -0.10", "Se 1.59 -2.76 1.62", "Se 1.63 -2.86 -1.70", "Mo -4.93 0.95 0.00", "Se -3.19 0.00 1.62", "Se -3.29 0.02 -1.70"], "landing_from_above": ["In -0.04 -0.02 2.70", "Mo 3.28 -1.90 -0.03", "Mo 1.56 0.90 -0.08", "Se 3.20 -0.02 1.63", "Se 3.29 0.02 -1.68", "Mo -1.60 0.98 -0.11", "Se -0.02 -0.01 -1.78", "Se -1.61 2.81 1.63", "Se -1.67 2.88 -1.72", "Mo -0.01 3.79 -0.03", "Se 1.59 2.78 1.63", "Se 1.66 2.84 -1.68", "Mo -1.64 -4.75 0.00", "Se 0.01 -5.71 1.66", "Se 0.00 -5.73 -1.65", "Mo -3.28 -1.89 -0.02", "Se -1.58 -2.78 1.61", "Se -1.65 -2.87 -1.69", "Mo 1.65 -4.76 0.00", "Mo 0.05 -1.87 -0.11", "Se 1.63 -2.80 1.63", "Se 1.66 -2.89 -1.72", "Mo -4.94 0.96 0.00", "Se -3.20 0.02 1.61", "Se -3.31 0.01 -1.70"], "landing_from_below": ["In -0.03 -1.95 -3.96", "Mo 3.29 -1.89 -0.05", "Mo 1.58 0.90 -0.09", "Se 3.19 -0.01 1.62", "Se 3.31 0.03 -1.70", "Mo -1.62 0.98 -0.14", "Se -0.02 0.04 -1.80", "Se -1.61 2.78 1.62", "Se -1.68 2.90 -1.72", "Mo 0.00 3.78 -0.03", "Se 1.58 2.75 1.62", "Se 1.67 2.85 -1.69", "Mo -1.63 -4.77 -0.02", "Se 0.01 -5.70 1.66", "Se 0.00 -5.75 -1.66", "Mo -3.29 -1.87 -0.04", "Se -1.56 -2.76 1.56", "Se -1.69 -2.89 -1.72", "Mo 1.65 -4.77 -0.02", "Mo 0.06 -1.88 -0.17", "Se 1.61 -2.78 1.59", "Se 1.71 -2.91 -1.74", "Mo -4.94 0.96 -0.01", "Se -3.19 0.03 1.60", "Se -3.34 0.02 -1.72"], "top_of_the_path": ["In -0.81 -1.80 -1.46", "Mo 3.57 -2.11 0.09", "Mo 1.61 1.37 -0.12", "Se 2.99 -0.02 1.66", "Se 3.26 -0.07 -1.53", "Mo -1.62 1.05 -0.30", "Se 0.18 0.50 -2.01", "Se -1.59 2.74 1.55", "Se -1.69 3.03 -1.78", "Mo -0.01 3.89 -0.05", "Se 1.56 2.98 1.72", "Se 1.71 3.17 -1.79", "Mo -1.78 -4.89 -0.21", "Se -0.10 -5.67 1.58", "Se 0.04 -5.78 -1.69", "Mo -3.46 -1.95 -0.34", "Se -1.45 -2.75 1.03", "Se -2.30 -3.41 -2.39", "Mo 1.71 -4.88 0.01", "Mo 1.24 -1.08 0.00", "Se 1.72 -2.92 1.69", "Se 1.83 -2.96 -1.64", "Mo -4.94 0.93 -0.07", "Se -3.13 -0.08 1.38", "Se -3.40 0.08 -1.89"]}, "run_times": ["relaxation with r²SCAN+rVV10 in our DFT code (3 atoms): 7 s on 8 vCPUs (AMD EPYC).", "starting structures, relaxed by the learned potential PET-MAD-S 1.6 (80 atoms): 46 s on 4 vCPUs (AMD EPYC).", "r²SCAN+rVV10 relaxations in our DFT code, with searches for lower electronic states, 21 runs (80 to 81 atoms): 147 to 430 s each on 16 vCPUs (AMD EPYC, Intel Xeon).", "a search for resting places and paths, by the learned potential PET-MAD-S 1.6 (81 atoms): 1,236 s on 8 vCPUs (AMD EPYC).", "r²SCAN+rVV10 climbing elastic band in our DFT code, with a search for lower electronic states at its top, 2 runs (81 atoms): 3,634 to 4,776 s each on 16 vCPUs (AMD EPYC).", "single points in our DFT code, with searches for lower electronic states, by r²SCAN+rVV10, rev-vdW-DF2, RPBE, 5 runs (1 to 81 atoms): 237 to 2,238 s each on 16 vCPUs (AMD EPYC).", "HSE06+rVV10 single point in our DFT code, started from r²SCAN+rVV10's, with searches for lower electronic states, 3 runs (81 atoms): 44 to 81 s each on one H200.", "single points in our DFT code, with searches for lower electronic states, by r²SCAN+rVV10 (80 atoms): 360 s on 16 vCPUs (AMD EPYC).", "HSE06+rVV10 single point in our DFT code, started from r²SCAN+rVV10's, with searches for lower electronic states, 2 runs (1 to 80 atoms): 30 to 50 s each on one H100.", "r²SCAN+rVV10 relaxation of the solid metal in our DFT code (1 atoms): 17 s on 8 vCPUs (AMD EPYC)."]}